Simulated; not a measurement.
{"formula": "C10H11NO4S", "space_group": "P-1", "property": "refractive index and optical absorption", "method": {"name": "r²SCAN+rVV10 by independent particles, moved to HSE06's gap, without excitons, local fields, phonons or spin–orbit coupling", "program": "dft", "known_error": "In our tests on three crystals of molecules or rare-gas atoms the refractive index was 6 to 9% too high, partly because their relaxed cells are denser than the measured ones."}, "notes": ["Local fields, which are strong in a molecule or a molecular ion, would lower the index most along its bonds, and can halve the birefringence, though they hardly changed a carbonate's.", "The onsets rest on HSE06's gap, which is too narrow in such crystals, and leave out excitons, which lower a real edge and so take back much of that error, or reverse it. In our two tests, that gap lay 0.3 and 0.4 eV above the measured edge of absorption.", "Coordinates of k are in the reciprocal axes of the conventional cell.", "The remaining notes are on the crystal's structure and ground state.", "In a crystal of molecules, the gap in r²SCAN+rVV10 was typically 35 to 45% narrower than by G₀W₀ in our tests."], "caution": "Some of these results are doubtful; see the notes after them.", "structure": {"cell": {"a": 6.747, "b": 9.439, "c": 9.223, "alpha": 65.02, "beta": 86.2, "gamma": 88.13}, "sites": [["C", "2i", 0.0574, 0.4146, 0.2176], ["C", "2i", 0.0463, 0.8458, 0.3706], ["C", "2i", 0.0901, 0.2792, 0.9015], ["C", "2i", 0.109, 0.6899, 0.1354], ["C", "2i", 0.1396, 0.552, 0.8193], ["C", "2i", 0.182, 0.5371, 0.1934], ["C", "2i", 0.2156, 0.4006, 0.88], ["C", "2i", 0.2599, 0.8455, 0.3085], ["C", "2i", 0.3686, 0.696, 0.4076], ["C", "2i", 0.3707, 0.9919, 0.2858], ["H", "2i", -0.0352, 0.9423, 0.2833], ["H", "2i", -0.0278, 0.7363, 0.3967], ["H", "2i", 0.0448, 0.8623, 0.4811], ["H", "2i", 0.1121, 0.2957, 0.2625], ["H", "2i", 0.1457, 0.1602, 0.9462], ["H", "2i", 0.3369, 0.5136, 0.218], ["H", "2i", 0.2909, 0.0955, 0.2071], ["H", "2i", 0.3692, 0.3781, 0.9103], ["H", "2i", 0.3775, 0.4013, 0.5526], ["H", "2i", 0.3777, 0.9962, 0.402], ["H", "2i", 0.4783, 0.0045, 0.7648], ["O", "2i", 0.2033, 0.8147, 0.7323], ["O", "2i", 0.279, 0.5731, 0.4861], ["O", "2i", 0.443, 0.6511, 0.8322], ["O", "2i", 0.4367, 0.293, 0.6024], ["N", "2i", 0.2709, 0.6813, 0.793], ["S", "2i", 0.272, 0.8447, 0.1048]], "relaxed_in": "r²SCAN+rVV10", "starting_structure": "a measured one from the Crystallography Open Database"}, "values": {"refractive_index_at_long_wavelengths": 1.76, "electronic_permittivity": 3.1, "refractive_index_at_589_nm": 1.81, "refractive_index_at_589_nm_by_polarisation": {"at 21° from c": 1.59, "at 44° from a": 1.84, "at 38° from b": 1.98}, "birefringence_at_long_wavelengths": 0.325, "birefringence_at_589_nm": 0.388, "abbe_number": 18, "onset_of_direct_absorption_at_1_per_μm_eV": 3.37, "onset_above_band_gap_eV": 0.28, "onset_of_direct_absorption_at_10_per_μm_eV": 4.03, "direct_absorption_at_589_nm_per_μm": 0, "efficiency_of_an_ideal_solar_cell_0.5_μm_thick_by_direct_absorption_percent": 1.4}, "ground_state": {"method": "r²SCAN+rVV10", "program": "dft", "energy_above_hull_meV_per_atom": 304, "magnetic_order": "none"}, "notes_on_the_results": {"notes": ["Every transition is moved up by 1.01 eV, which makes the least direct gap 3.16 eV, as in HSE06. The band gap in HSE06 is 3.09 eV, and without phonons nothing is absorbed between the two.", "The transition across r²SCAN+rVV10's least direct gap, at a point near k = (−0.33, 0.17, 0.5), is forbidden or nearly so: its Kane energy 2|p|²/m is under 0.01 eV. The first transition at that point whose mean Kane energy is 1 eV or more lies 1.12 eV higher.", "Some polarisation reaches 1 per μm at 3.20 eV, but from 3.62 to 3.87 eV none does, and only at 4.07 eV do they all. The first polarisation lies at 25° from a and the last nearly perpendicular to the ab plane, 65° apart. In between, the strongest absorption falls back to 0.00 per μm, at 3.73 eV.", "Up to 10 eV, the mean ε₂, smoothed by 0.1 eV, has 6 peaks, of which the lowest in energy and the most prominent are 0.15 at 3.5 eV, 3.4 at 4.2 eV, 2.3 at 5.6 eV and 2.7 at 6.2 eV.", "Sunlight (AM1.5G) offers 1.4 mA/cm² above the band gap of 3.09 eV, of which a film 500 nm thick on a mirror, with no reflection at its front, absorbs 0.5 by direct transitions. With only the radiative loss of a perfect absorber with that gap, a film's efficiency would be 1.4%.", "A weaker band lies below the main absorption, and the onset at 1 per μm may be either's.", "The remaining notes are on the crystal's structure and ground state.", "Its volume ends 8% smaller than in the measured structure from which it began. The calculation leaves out thermal and zero-point expansion."]}, "run_times": {"this_property": ["HSE06 single point with band energies (54 atoms, 24 k-points, bands at 7 k-points): 52 s on 32 vCPUs (Intel Xeon).", "r²SCAN+rVV10 single point with independent-particle optics (54 atoms, 36 k-points, 18-point k-mesh for the optics, 216 bands, k·p interpolation between the k-points): 27 s on 16 vCPUs (AMD EPYC).", "r²SCAN+rVV10 single point with independent-particle optics (54 atoms, 36 k-points, 1 k-point for the optics, 70 empty bands): 30 s on 16 vCPUs (Intel Xeon).", "Together these used 43 vCPU-minutes."]}}